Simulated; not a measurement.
{"formula": "C14H23NOSi", "space_group": "P-1", "property": "relaxed structure and formation energy", "method": {"name": "r²SCAN+rVV10", "program": "dft", "known_error": "On molecular and organic crystals with hydrogen in our tests, none with a Hubbard U, it put 14 formation energies 0.1 eV per atom below their measured enthalpies, and made volumes 5% too small, on average. Its competing phases and elements may have used any of our builds. Put on one zero, their energies agreed within 0.13 meV per atom in nine of ten, but about one magnetic run in fifty ended in another state."}, "notes": ["The hull is built from a list of measured and predicted phases of these elements, in the same method. Most of those were relaxed by a learned potential and then loosely by DFT, which in a few left the potential's cell as it was.", "The formation energy leaves out zero-point energy, which matters with so much hydrogen.", "The cohesive energy is relative to free atoms, and not to free molecules.", "An organic compound can lie far above the hull and still keep, since its bonds change only over high barriers.", "The groups are judged by their atoms' distances, and leave out bonds to metals.", "A label such as H1 counts that element's sites, in the structure's order.", "The formation energy is relative to N₂ molecules, H₂ molecules, diamond Si, graphite and O₂ molecules.", "Our list of phases has no other structure of this formula, so none was compared.", "In a crystal of molecules, the gap in r²SCAN+rVV10 was typically 35 to 45% narrower than by G₀W₀ in our tests."], "structure": {"cell": {"a": 6.55, "b": 9.323, "c": 12.055, "alpha": 107.31, "beta": 102.81, "gamma": 98.02}, "sites": [["N", "2i", 0.1533, 0.2709, 0.0158], ["H", "2i", -0.0052, 0.3626, 0.4956], ["H", "2i", 0.0172, 0.155, 0.3271], ["H", "2i", 0.0606, 0.8747, 0.4504], ["H", "2i", 0.0814, 0.9413, 0.8315], ["H", "2i", 0.134, 0.5388, 0.1579], ["H", "2i", 0.1323, 0.4697, 0.3417], ["H", "2i", 0.1239, 0.2256, 0.2254], ["H", "2i", 0.1703, 0.6588, 0.8501], ["H", "2i", 0.2053, 0.1741, 0.5425], ["H", "2i", 0.201, 0.1067, 0.7267], ["H", "2i", 0.259, 0.6651, 0.3823], ["H", "2i", 0.2395, 0.9253, 0.0278], ["H", "2i", 0.2465, 0.6013, 0.6467], ["H", "2i", 0.2587, 0.5556, 0.9449], ["H", "2i", 0.3871, 0.4569, 0.5974], ["H", "2i", 0.3613, 0.9525, 0.6168], ["H", "2i", 0.4471, 0.09, 0.1085], ["H", "2i", 0.4356, 0.7754, 0.6067], ["H", "2i", 0.461, 0.1082, 0.4687], ["H", "2i", 0.4584, 0.3448, 0.8761], ["H", "2i", 0.4894, 0.9065, 0.1081], ["H", "2i", 0.4884, 0.4186, 0.178], ["H", "2i", 0.4919, 0.6987, 0.2661], ["Si", "2i", 0.2758, 1.008, 0.248], ["C", "2i", -0.0186, 0.4281, 0.7916], ["C", "2i", 0.0118, 0.2666, 0.7926], ["C", "2i", 0.0571, 0.3695, 0.5896], ["C", "2i", 0.063, 0.1215, 0.2427], ["C", "2i", 0.105, 0.5825, 0.3403], ["C", "2i", 0.0905, 0.2112, 0.5926], ["C", "2i", 0.0923, 0.2717, 0.9185], ["C", "2i", 0.1788, 0.2197, 0.7236], ["C", "2i", 0.1967, 0.5454, 0.85], ["C", "2i", 0.2709, 0.488, 0.6484], ["C", "2i", 0.3715, 0.9788, 0.1105], ["C", "2i", 0.3587, 0.4972, 0.7798], ["C", "2i", 0.392, 0.3388, 0.7826], ["C", "2i", 0.5052, 0.1057, 0.3861], ["O", "2i", 0.1884, 0.8391, 0.2624]], "relaxed_in": "r²SCAN+rVV10", "before_relaxation": {"source": "a measured one from the Crystallography Open Database", "space_group": "P-1", "cell": {"a": 6.712, "b": 9.44, "c": 12.439, "alpha": 106.19, "beta": 102.35, "gamma": 100.34}, "sites": [["N", "2i", 0.171, 0.2967, 0.0105], ["H", "2i", 0.0084, 0.35, 0.5014], ["H", "2i", 0.0373, 0.1394, 0.3092], ["H", "2i", 0.0392, 0.8687, 0.4371], ["H", "2i", 0.0549, 0.9441, 0.8286], ["H", "2i", 0.1005, 0.5356, 0.1744], ["H", "2i", 0.1112, 0.491, 0.3546], ["H", "2i", 0.134, 0.2078, 0.2219], ["H", "2i", 0.1941, 0.649, 0.8267], ["H", "2i", 0.1956, 0.1746, 0.5512], ["H", "2i", 0.209, 0.1266, 0.7304], ["H", "2i", 0.2245, 0.6663, 0.3802], ["H", "2i", 0.2323, 0.9078, 0.0367], ["H", "2i", 0.2608, 0.5792, 0.6279], ["H", "2i", 0.2719, 0.5612, 0.9146], ["H", "2i", 0.3784, 0.4473, 0.5912], ["H", "2i", 0.4072, 0.9746, 0.6273], ["H", "2i", 0.4206, 0.0596, 0.0986], ["H", "2i", 0.4313, 0.8114, 0.6341], ["H", "2i", 0.4467, 0.1099, 0.4401], ["H", "2i", 0.4567, 0.3602, 0.8583], ["H", "2i", 0.4566, 0.8998, 0.1077], ["H", "2i", 0.4942, 0.4226, 0.2046], ["H", "2i", 0.4984, 0.6858, 0.2668], ["Si", "2i", 0.267, 0.9967, 0.2395], ["C", "2i", 0.0002, 0.4302, 0.7816], ["C", "2i", 0.0289, 0.2753, 0.7908], ["C", "2i", 0.0668, 0.3619, 0.5853], ["C", "2i", 0.073, 0.1137, 0.235], ["C", "2i", 0.0874, 0.5888, 0.3472], ["C", "2i", 0.0977, 0.2091, 0.5959], ["C", "2i", 0.1099, 0.2891, 0.9154], ["C", "2i", 0.1875, 0.2264, 0.7241], ["C", "2i", 0.2134, 0.5492, 0.8315], ["C", "2i", 0.279, 0.4803, 0.6353], ["C", "2i", 0.3545, 0.9619, 0.1048], ["C", "2i", 0.3675, 0.4988, 0.7627], ["C", "2i", 0.3992, 0.3475, 0.775], ["C", "2i", 0.4956, 0.0913, 0.3699], ["O", "2i", 0.1704, 0.8329, 0.2573]]}}, "values": {"formation_energy_eV_per_atom": -0.196, "energy_above_hull_meV_per_atom": 148, "cohesive_energy_eV_per_atom": 4.55, "band_gap_eV": 5.38, "gap_is_direct": false, "least_direct_gap_eV": 5.58, "density_g_per_cm3": 1.24, "volume_Å3_per_atom": 8.36, "magnetic_order": "none", "covalent_groups_of_non_metals_per_formula_unit": {"C14H23NOSi": 1}, "dimensions_of_bonding": 0, "is_polar": false, "nearest_neighbours_Å": {"H–C": 1.09, "N–C": 1.16, "C–O": 1.41, "Si–O": 1.67}, "neighbours": {"N": "1 C at 1.16 Å", "H1, H2, H3, H4, H5, H6, H7, H8, H9, H10, H11, H12, H13, H14, H15, H16, H17, H18, H19, H20, H21, H22 and H23": "1 C at 1.09 to 1.10 Å", "Si": "1 O at 1.67 Å and 3 C at 1.86 Å [SiOC₃ tetrahedron, angles 103 to 111°]", "C1, C3, C8 and C12": "1 H at 1.09 Å and 3 C at 1.53 to 1.55 Å", "C2": "1 O at 1.41 Å and 3 C (1 at 1.48 and 2 at 1.55 Å)", "C4, C11 and C14": "3 H at 1.09 Å and 1 Si at 1.86 Å", "C5, C6, C9, C10 and C13": "2 H at 1.09 to 1.10 Å (107 to 108° apart) and 2 C at 1.53 Å (C–C–C 110°)", "C7": "1 N at 1.16 Å and 1 C at 1.48 Å (N–C–C 178°)", "O": "1 C at 1.41 Å and 1 Si at 1.67 Å (C–O–Si 130°)"}, "lowest_mixture_of_other_formulas": [{"formula": "CH4", "space_group": "I-43m", "share_of_atoms": 0.688, "formation_energy_eV_per_atom": -0.258, "structure_is_from": "the Materials Project"}, {"formula": "C", "share_of_atoms": 0.212}, {"formula": "Si2ON2", "space_group": "Cmc2_1", "share_of_atoms": 0.042, "formation_energy_eV_per_atom": -1.873, "structure_is_from": "the Materials Project"}, {"formula": "NH3", "space_group": "P2_13", "share_of_atoms": 0.033, "formation_energy_eV_per_atom": -0.365, "structure_is_from": "the Materials Project"}, {"formula": "SiO2", "space_group": "P3_221", "share_of_atoms": 0.025, "formation_energy_eV_per_atom": -3.055, "structure_is_from": "the Materials Project"}], "energy_above_that_mixture_meV_per_atom": 148}, "measured": ["Measured at 200 K: a = 6.712 Å, b = 9.440 Å, c = 12.439 Å, α = 106.19°, β = 102.35° and γ = 100.34° (Betz et al., Acta Crystallographica E, 2009; COD 2220570). The relaxed volume is 6.5% smaller. In the measured cell, the relaxed fractional coordinates put every atom but H within 0.29 Å of its measured place, and every H within 0.42 Å. A measured place of H is often rough, above all where it was found with X-rays, which hardly see H and put it too near the atom that it is bonded to."], "notes_on_the_results": {"notes": ["DFT reaches this structure both by itself and after a learned potential has taken the relaxation's first steps. No distortion of lower symmetry was looked for, except any that an order of spins or orbitals brings, so the crystal may be unstable against one.", "Its volume ends 7% smaller than in the measured structure from which it began. The calculation leaves out thermal and zero-point expansion.", "The strongest bonds, judged by their lengths, form separate H₂₃SiC₁₄ON groups, and the shortest contact between those is H–H at 2.14 Å. Between atoms other than H it is N–C at 3.43 Å.", "No moments survive from a start with parallel spins.", "The band gap is indirect, from the zone-boundary point k = (0.5, −0.5, 0) to Γ. The least direct gap lies at the zone-boundary point k = (−0.5, 0.5, 0.5). Here k is in the reciprocal axes of the conventional cell."]}, "run_times": {"relaxation_and_ground_state": ["The learned potential PET-MAD, first guess at the structure, which DFT may not use (80 atoms): 52 s on 4 vCPUs (AMD EPYC).", "r²SCAN+rVV10 single point, 2 runs (80 atoms, spin-polarised): 15 s (16 k-points) and 19 s (18 k-points) on 16 vCPUs (AMD EPYC).", "r²SCAN+rVV10 relaxation, 3 runs (80 atoms): from 20 s (12 k-points, 10 steps) to 40 s (18 k-points, 13 steps) on 16 vCPUs (AMD EPYC), summing to 83 s.", "r²SCAN+rVV10 single point with band energies, 2 runs (80 atoms, 16 k-points): 20 s (bands at 51 k-points) and 33 s (bands at 86 k-points) on 16 vCPUs (AMD EPYC).", "Together these used 49 vCPU-minutes."]}}